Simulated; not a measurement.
{"formula": "AuSn5P4", "space_group": "I4/mmm", "property": "Mössbauer parameters", "of": {"nucleus": "119Sn"}, "method": {"name": "r²SCAN", "program": "dft", "known_error": "In our tests its isomer shifts missed 27 measured ones by 0.12 mm/s on average, and its splittings were typically a quarter off, and too large for tin(II)."}, "notes": ["The parameters are for atoms at rest. Velocities are for the γ ray of 23.87 keV. The splitting has the sign of eQVzz, for the excited level's tabulated quadrupole moment Q of −132 mb (Stone, IAEA, INDC(NDS)-0833, 2021). A site's number counts its element's sites in the structure's order.", "The isomer shift is against CaSnO₃ or SnO₂, from the density at the nucleus by a straight line that is fitted to the measured shifts of 27 sites. How well it ranks similar crystals hasn't been tested.", "Spin–orbit coupling is left out, which can move the gradients at and beside Au and Sn. In our tests it moved some heavy elements' by next to nothing, and Bi's in Bi₂Se₃ by over half."], "values": {"sites": {"Sn1": {"isomer_shift_mm_per_s": 2.42, "quadrupole_splitting_mm_per_s": -0.83, "Vzz_1e21_V_per_m2": 10.1, "asymmetry": 0, "Vzz_axis": "along c (towards a neighbouring P)"}, "Sn2": {"isomer_shift_mm_per_s": 2.4, "quadrupole_splitting_mm_per_s": 0.28, "Vzz_1e21_V_per_m2": -3.37, "asymmetry": 0, "Vzz_axis": "along c (along its bonds to Au and P)"}, "Sn3": {"isomer_shift_mm_per_s": 2.45, "quadrupole_splitting_mm_per_s": 0.04, "Vzz_1e21_V_per_m2": -0.47, "asymmetry": 0, "Vzz_axis": "along c (towards a neighbouring P)"}}, "mean_isomer_shift_mm_per_s": 2.43}, "structure": {"cell": {"a": 3.944, "c": 27.982}, "sites": [["Au", "2a", 0, 0, 0], ["Sn", "2b", 0, 0, 0.5], ["Sn", "4e", 0, 0, 0.1024], ["Sn", "4e", 0, 0, 0.3001], ["P", "4e", 0, 0, 0.2001], ["P", "4e", 0, 0, 0.398]], "relaxed_in": "r²SCAN", "starting_structure": "a calculated one from the Alexandria database"}, "ground_state": {"method": "r²SCAN", "program": "dft", "energy_above_hull_meV_per_atom": 62, "magnetic_order": "none"}, "notes_on_the_results": {"notes": ["At Sn3, a coarser mesh of k-points changes the quadrupole splitting by 0.01 mm/s.", "By Löwdin's projections, Sn1's valence shell holds 1.67 s and 2.45 p electrons, of which the p orbital along the axis of Vzz holds 0.67 electrons, and the two across it 0.89 each on average; Sn2's valence shell holds 1.56 s and 2.16 p electrons, of which the p orbital along the axis of Vzz holds 0.78 electrons, and the two across it 0.69 each on average; Sn3's valence shell holds 1.54 s and 2.06 p electrons, of which the p orbital along the axis of Vzz holds 0.69 electrons, and the two across it 0.69 each on average. These counts move charge from anions to cations, so they compare only between sites with like neighbours, and to about 0.03 electron. In our tests such counts followed large changes of a gradient, but not always those of about 10%. In a few test crystals an s electron was worth about +3.6 mm/s of shift, and a p electron −0.4."]}, "run_times": {"this_property": ["r²SCAN single point with electric field gradients, 2 runs (10 atoms): 10 s (1,024 k-points) and 16 s (2,048 k-points) on 16 vCPUs (AMD EPYC).", "r²SCAN single point (10 atoms, 400 k-points): 21 s on 4 vCPUs (AMD EPYC).", "Together these used 8.3 vCPU-minutes."]}}